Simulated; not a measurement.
{"conductor": "TaC (rock salt)", "space_group": "Fm-3m (225)", "shape": "a free-standing (100) film", "atoms_in_the_bare_cut's_repeat": "Ta6C6", "nominal_thickness_nm_at_r²SCAN's_lattice": 1.34, "series": ["The (100) films of TaC (rock salt)"], "about": "The ballistic conductance counts the channels that are open along the current, with the atoms at rest. It's the most that this perfect periodic structure could pass, with ideal contacts, and isn't a resistivity: a real line conducts far less once it's longer than a mean free path, and roughness can scatter its surface's states most.", "method": "Plane-wave PAW DFT in VASP, in r²SCAN, PBEsol, RPBE and PBEsol+SOC, at 450 eV, with the datasets C and Ta_pv, about 15 Å of vacuum and no dipole correction. The structure is r²SCAN's, and in PBEsol and RPBE it's scaled evenly to that method's own bulk volume, without being relaxed again. PBEsol+SOC adds spin–orbit coupling to PBEsol's converged potential, without further self-consistency. The self-consistent run, which gives the work function, has a Gaussian smearing of 0.06 eV, and k-points that span 60 Å or more. In its fixed potential we took the bands and their slopes at 345 k-points in r²SCAN, on a mesh that is 2 times as fine near the Fermi level. Our own script then continued each level linearly across its cell of that mesh, found the chemical potential at 300 K, and averaged the number of open channels over the electrons' energies. The bulk's values are calculated likewise, along the same direction. The nominal thickness is that of a layer that holds the conductor's atoms at the bulk's mean volume for an atom. The excess energy is at 0 K, over as much of the bulk crystal as its atoms make. 1 fΩ m² is 10⁻¹⁵ Ω m², and one quantum is 77.5 µS.", "structure_found_by": "It's a flat cut through the crystal. It keeps r²SCAN's bulk lattice along its plane, in the shortest repeat. PBEsol relaxed all its atoms, both as cut and from a shaken start with no symmetry. The shaken one ended no lower, to within 5 meV, so r²SCAN then relaxed the other. Longer repeats and other packings weren't searched, so it needn't be the lowest form, and a real film might reconstruct or break up. r²SCAN's relaxation has 0.1 eV of smearing, and k-points that span 40 Å or more. With those it also tried a start with parallel moments and one with mixed signs. No moment of 0.1 μB stayed that lowers the cell by 3 meV, so the final runs start with no spin.", "tests": "Our sums gave free electrons' exact conductance within 1% in one, two and three dimensions, but they can miscount at a node or a small gap, usually upwards, unless the mesh there is very fine. Several metals' bulk conductances are within about 1% of those that a second code, our DFT code, gave by another method, and CoSi's and CuAl2's within 3%. A finer mesh moved most tested bulks' by at most about 1%. In seven films, of Cu, Ru, Mo, NiAl, MoP, CoSi and NbAs, a cutoff of 600 eV, 5 Å more vacuum, denser k-points or a finer mesh for the bands moved r²SCAN's conductance by at most 1.1%, its excess energy by 0.4% and its work function by 0.03 eV (0.7%). ", "lab_check": "The conductance hasn't been checked against measurements. The work functions missed our check, on 24 clean faces of ten elements, in films of 1.5 nm or more, against Derry, Kern and Worth's recommended values (as arXiv:1902.07811 quotes them). On average r²SCAN's were 0.28 eV (5.9%) off, PBEsol's 0.20 eV (4.2%) and RPBE's 0.41 eV (8.7%), mostly too low, where our mark was 5%. Their changes between faces were 38 to 43% off, against a mark of 35%, though about 89% had the right sign.", "results": {"r²SCAN": {"ballistic_conductance_along": {"[011]": {"in_quanta_of_2e2_over_h_per_nm_of_width": 16.9, "per_area_of_the_cross_section_per_fOhm_m2": 0.977, "the_bulk's_per_fOhm_m2": 1.07, "over_the_bulk's": 0.91, "quanta_with_the_chemical_potential_shifted_by_eV": {"-0.2": 16.1, "-0.1": 16.6, "+0.1": 17.3, "+0.2": 18.7}, "conductivity_over_the_bulk's_if_all_states_had_one_lifetime": 0.837}, "[001]": {"in_quanta_of_2e2_over_h_per_nm_of_width": 14.9, "per_area_of_the_cross_section_per_fOhm_m2": 0.864, "the_bulk's_per_fOhm_m2": 0.941, "over_the_bulk's": 0.918, "quanta_with_the_chemical_potential_shifted_by_eV": {"-0.2": 14.5, "-0.1": 14.8, "+0.1": 15.2, "+0.2": 16.5}, "conductivity_over_the_bulk's_if_all_states_had_one_lifetime": 0.837}}, "density_of_states_at_the_chemical_potential_per_eV_and_atom_of_the_conductor": 0.252, "the_bulk's_density_of_states": 0.3, "work_function_eV": 3.57, "excess_energy_eV_per_atom": 0.163, "excess_energy_per_nominal_surface_J_m2": 1.57}, "PBEsol": {"lengths_scaled_by": 0.9945, "ballistic_conductance_along": {"[011]": {"in_quanta_of_2e2_over_h_per_nm_of_width": 16.9, "per_area_of_the_cross_section_per_fOhm_m2": 0.982, "the_bulk's_per_fOhm_m2": 1.08, "over_the_bulk's": 0.907, "quanta_with_the_chemical_potential_shifted_by_eV": {"-0.2": 16.0, "-0.1": 16.6, "+0.1": 17.3, "+0.2": 18.5}, "conductivity_over_the_bulk's_if_all_states_had_one_lifetime": 0.819}, "[001]": {"in_quanta_of_2e2_over_h_per_nm_of_width": 15.0, "per_area_of_the_cross_section_per_fOhm_m2": 0.872, "the_bulk's_per_fOhm_m2": 0.951, "over_the_bulk's": 0.917, "quanta_with_the_chemical_potential_shifted_by_eV": {"-0.2": 14.5, "-0.1": 14.8, "+0.1": 15.3, "+0.2": 16.4}, "conductivity_over_the_bulk's_if_all_states_had_one_lifetime": 0.819}}, "density_of_states_at_the_chemical_potential_per_eV_and_atom_of_the_conductor": 0.266, "the_bulk's_density_of_states": 0.309, "work_function_eV": 3.73, "excess_energy_eV_per_atom": 0.179, "excess_energy_per_nominal_surface_J_m2": 1.74}, "RPBE": {"lengths_scaled_by": 1.0068, "ballistic_conductance_along": {"[011]": {"in_quanta_of_2e2_over_h_per_nm_of_width": 16.8, "per_area_of_the_cross_section_per_fOhm_m2": 0.962, "the_bulk's_per_fOhm_m2": 1.06, "over_the_bulk's": 0.909, "quanta_with_the_chemical_potential_shifted_by_eV": {"-0.2": 15.9, "-0.1": 16.4, "+0.1": 17.2, "+0.2": 18.6}, "conductivity_over_the_bulk's_if_all_states_had_one_lifetime": 0.829}, "[001]": {"in_quanta_of_2e2_over_h_per_nm_of_width": 14.9, "per_area_of_the_cross_section_per_fOhm_m2": 0.853, "the_bulk's_per_fOhm_m2": 0.929, "over_the_bulk's": 0.919, "quanta_with_the_chemical_potential_shifted_by_eV": {"-0.2": 14.4, "-0.1": 14.7, "+0.1": 15.2, "+0.2": 16.5}, "conductivity_over_the_bulk's_if_all_states_had_one_lifetime": 0.829}}, "density_of_states_at_the_chemical_potential_per_eV_and_atom_of_the_conductor": 0.273, "the_bulk's_density_of_states": 0.321, "work_function_eV": 3.48, "excess_energy_eV_per_atom": 0.134, "excess_energy_per_nominal_surface_J_m2": 1.28}, "PBEsol+SOC": {"lengths_scaled_by": 0.9945, "ballistic_conductance_along": {"[011]": {"in_quanta_of_2e2_over_h_per_nm_of_width": 16.2, "per_area_of_the_cross_section_per_fOhm_m2": 0.94, "the_bulk's_per_fOhm_m2": 1.08, "over_the_bulk's": 0.87, "quanta_with_the_chemical_potential_shifted_by_eV": {"-0.2": 15.2, "-0.1": 15.9, "+0.1": 16.6, "+0.2": 17.7}, "conductivity_over_the_bulk's_if_all_states_had_one_lifetime": 0.774}, "[001]": {"in_quanta_of_2e2_over_h_per_nm_of_width": 14.5, "per_area_of_the_cross_section_per_fOhm_m2": 0.843, "the_bulk's_per_fOhm_m2": 0.948, "over_the_bulk's": 0.889, "quanta_with_the_chemical_potential_shifted_by_eV": {"-0.2": 13.8, "-0.1": 14.3, "+0.1": 14.8, "+0.2": 16.0}, "conductivity_over_the_bulk's_if_all_states_had_one_lifetime": 0.774}}, "density_of_states_at_the_chemical_potential_per_eV_and_atom_of_the_conductor": 0.267, "the_bulk's_density_of_states": 0.312}}, "agreement_on_the_conductance_per_area": {"[011]": {"range_across_methods_as_percent_of_their_mean": 4, "it_is": "below the bulk's in every method"}, "[001]": {"range_across_methods_as_percent_of_their_mean": 3, "it_is": "below the bulk's in every method"}}, "inside_the_film": {"about": "In r²SCAN. The shares of the conductance along [011] weigh each state by its projections on the atoms' spheres, which favour d orbitals.", "layers": 6, "spacings_of_the_top_layers_in_the_bulk_and_here_A": [[2.234, 2.202], [2.234, 2.224], [2.234, 2.246]], "percent_of_the_conductance_by_layer_from_the_top": [["TaC", 15.6], ["TaC", 18.9], ["TaC", 15.5], ["TaC", 15.5], ["TaC", 18.9], ["TaC", 15.6]]}, "structure_in_r²SCAN": {"repeat_A": [[3.1587, 0.0, 0.0], [0.0, 3.1587, 0.0]], "currents'_directions": {"[011]": [1.0, 0.0, 0.0], "[001]": [0.707, 0.707, 0.0]}, "atoms_A": [["C", 0.0, 0.0, 7.451], ["Ta", 1.579, 1.579, 7.65], ["C", 1.579, 1.579, 9.722], ["Ta", 0.0, 0.0, 9.784], ["C", 0.0, 0.0, 12.013], ["Ta", 1.579, 1.579, 11.942], ["C", 1.579, 1.579, 14.187], ["Ta", 0.0, 0.0, 14.258], ["C", 0.0, 0.0, 16.478], ["Ta", 1.579, 1.579, 16.416], ["C", 1.579, 1.579, 18.749], ["Ta", 0.0, 0.0, 18.55]]}, "run_times": ["r²SCAN relaxation of a bulk crystal, in VASP, 2 runs (2 atoms): 13 to 32 s each on 16 vCPUs (AMD EPYC, Intel Xeon).", "r²SCAN bands of a bulk crystal, in VASP (2 atoms): 261 s on 16 vCPUs (Intel Xeon).", "PBEsol relaxation of a bulk crystal, in VASP, 2 runs (2 atoms): 7 to 17 s each on 16 vCPUs (AMD EPYC, Intel Xeon).", "PBEsol bands of a bulk crystal, in VASP (2 atoms): 81 s on 16 vCPUs (Intel Xeon).", "RPBE relaxation of a bulk crystal, in VASP, 2 runs (2 atoms): 14 to 15 s each on 16 vCPUs (AMD EPYC, Intel Xeon).", "RPBE bands of a bulk crystal, in VASP (2 atoms): 110 s on 16 vCPUs (Intel Xeon).", "PBEsol bands with spin–orbit coupling of a bulk crystal, in VASP (2 atoms): 362 s on 16 vCPUs (Intel Xeon).", "PBEsol relaxation of a film, in VASP, 2 runs (12 atoms): 165 to 378 s each on 16 vCPUs (AMD EPYC, Intel Xeon).", "r²SCAN relaxation of a film, in VASP (12 atoms): 407 s on 16 vCPUs (AMD EPYC).", "r²SCAN single point of a film, in VASP, 2 runs (12 atoms): 295 to 325 s each on 16 vCPUs (AMD EPYC).", "r²SCAN bands of a film, in VASP (12 atoms): 1,458 s on 16 vCPUs (AMD EPYC).", "r²SCAN single point of a bulk crystal, in VASP (2 atoms): 70 s on 16 vCPUs (Intel Xeon).", "PBEsol bands of a film, in VASP (12 atoms): 634 s on 16 vCPUs (Intel Xeon).", "PBEsol single point of a bulk crystal, in VASP (2 atoms): 22 s on 16 vCPUs (AMD EPYC).", "RPBE bands of a film, in VASP (12 atoms): 1,645 s on 16 vCPUs (AMD EPYC).", "RPBE single point of a bulk crystal, in VASP (2 atoms): 25 s on 16 vCPUs (AMD EPYC).", "PBEsol bands with spin–orbit coupling of a film, in VASP (12 atoms): 2,780 s on 16 vCPUs (AMD EPYC)."]}